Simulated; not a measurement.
{"formula": "CaAg3Al2", "space_group": "Cmmm", "property": "relaxed structure and formation energy", "method": {"name": "r²SCAN", "program": "dft", "known_error": "On alloys and other crystals with few anions or none in our tests, it missed measured formation enthalpies by 0.05 eV per atom and volumes by 1.5% on average. Its competing phases and elements may have used one too. Put on one zero, their energies agreed within 0.13 meV per atom in nine of ten, but about one magnetic run in fifty ended in another state."}, "notes": ["A learned potential took the relaxation's first steps, and DFT finished it. No distortion of lower symmetry was looked for, except any that an order of spins or orbitals brings, so the crystal may be unstable against one.", "The hull is built from a list of measured and predicted phases of these elements, in the same method. Most of those were relaxed by a learned potential and then loosely by DFT, which in a few left the potential's cell as it was.", "In our tests the cohesive energies of 22 transition metals missed by 0.4 eV per atom on average, and a compound carries its elements' errors in proportion.", "The states at the Fermi level are averaged over about 0.1 eV.", "A label such as Ag1 counts that element's sites, in the structure's order.", "The formation energy is relative to fcc Ca, fcc Ag and fcc Al."], "caution": "Some of these results are doubtful; see the notes after them.", "values": {"formation_energy_eV_per_atom": -0.275, "energy_above_hull_meV_per_atom": 0, "cohesive_energy_eV_per_atom": 3.25, "band_gap_eV": 0.0, "states_at_fermi_level_per_eV_per_atom": 0.32, "unenhanced_sommerfeld_coefficient_mJ_per_K2_per_mol_of_atoms": 0.75, "density_g_per_cm3": 5.92, "volume_Å3_per_atom": 19.53, "magnetic_order": "none", "dimensions_of_bonding": 3, "is_polar": false, "nearest_neighbours_Å": {"Al–Al": 2.69, "Ag–Al": 2.7, "Ca–Ag": 3.1}, "neighbours": {"Ca": "10 Ag (2 at 3.10, 4 at 3.21 and 4 at 3.50 Å) and 8 Al at 3.57 Å", "Ag1": "4 Al at 2.77 Å, 4 Ag at 2.85 Å and 4 Ca at 3.50 Å [distorted icosahedron]", "Ag2": "4 Al at 2.70 Å, 5 Ag (2 at 2.85, 2 at 3.00 and 1 at 3.51 Å) and 3 Ca (1 at 3.10 and 2 at 3.21 Å)", "Al": "2 Al at 2.69 Å, 6 Ag (4 at 2.70 and 2 at 2.77 Å) and 4 Ca at 3.57 Å [distorted icosahedron]"}, "lowest_mixture_of_other_formulas": [{"formula": "Ca2Ag6Al3", "space_group": "R-3c", "share_of_atoms": 0.513, "formation_energy_eV_per_atom": -0.268, "structure_is_by_analogy": true}, {"formula": "Ca2Ag5Al5", "space_group": "Pmmm", "share_of_atoms": 0.4, "formation_energy_eV_per_atom": -0.287, "structure_is_by_analogy": true}, {"formula": "CaAg8Al4", "space_group": "I4/mmm", "share_of_atoms": 0.087, "formation_energy_eV_per_atom": -0.183, "structure_is_from": "OQMD"}], "energy_above_that_mixture_meV_per_atom": -7}, "structure": {"cell": {"a": 5.371, "b": 9.7, "c": 4.498}, "sites": [["Ca", "2a", 0, 0, 0], ["Ag", "2c", 0.5, 0, 0.5], ["Ag", "4i", 0, 0.3192, 0], ["Al", "4f", 0.25, 0.25, 0.5]], "relaxed_in": "r²SCAN", "before_relaxation": {"source": "a guess, made by putting other elements into another crystal's structure, and relaxing or resizing it with learned potentials", "space_group": "Cmmm", "cell": {"a": 5.415, "b": 9.716, "c": 4.47}, "sites": [["Ca", "2a", 0, 0, 0], ["Ag", "2c", 0.5, 0, 0.5], ["Ag", "4i", 0, 0.3201, 0], ["Al", "4f", 0.25, 0.25, 0.5]]}}, "notes_on_the_results": {"notes": ["Learned potentials relaxed some other structures of this formula and put them higher, and DFT didn't calculate them, so one may still be lower. The nearest is in space group P6/mmm, and is estimated to lie about 30 meV per atom higher.", "The relaxed crystal is itself among the listed phases, one built by analogy with a form of LaAg₃Al₂.", "No lower state came from starting with parallel spins."]}, "run_times": {"relaxation_and_ground_state": ["The learned potential PET-MAD, first guess at the structure, which DFT may not use (6 atoms): 15 s on 4 vCPUs (AMD EPYC).", "r²SCAN single point, 5 runs (6 atoms): from 7 s (96 k-points, spin-polarised) to 17 s (768 k-points) on 4 vCPUs (AMD EPYC), summing to 56 s.", "r²SCAN relaxation (6 atoms, 336 k-points, 5 steps): 22 s on 4 vCPUs (AMD EPYC).", "r²SCAN relaxation (6 atoms, 768 k-points, 5 steps): 11 s on 16 vCPUs (AMD EPYC).", "r²SCAN single point with band energies (6 atoms, 360 k-points, bands at 311 k-points): 10 s on 16 vCPUs (AMD EPYC).", "Together these used 12 vCPU-minutes."]}}